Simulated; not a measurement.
{"material": "amorphous Hf₀.₇Nb₀.₃O₂.₁₅ on GaN", "family": "amorphous insulators on GaN and silicon carbide", "design": {"channel": "GaN", "host": "Hf", "guest": "Nb", "share": 0.3, "nitrogen": 0}, "what": "band alignment of amorphous Hf₀.₇Nb₀.₃O₂.₁₅ on GaN(0001)", "method": "The line-up is the mean of 10 stacks in r²SCAN, and the insulator's edges are the median of 6 vibrating cells in dielectric-dependent PBE0. All were quenched with the learned potential PET-MAD. The channel's edges are HSE06's, with spin–orbit coupling. The code is our DFT code, but for the channel's lattice and spin–orbit shift and the permittivity, which are VASP's. The interfaces are abrupt, with no interlayer. A stack has a gap if r²SCAN gives it over 0.3 eV at its one k-point. The others are averaged in, and the barriers are unsound if they are the majority. The optical permittivity is from r²SCAN in VASP.", "check_against_measurements": {"summary": "Barriers for holes were compared with 18 photoemission values from three groups, mostly of simple oxides on GaN. A change of insulator within one group's values was 0.63 eV off, against 1.03 eV for predicting no change, but among the metal oxides alone it was hardly better than predicting no change. Barriers for electrons failed the same check (1.6 eV off, no better than no change), and oxynitrides, the interface's own dipole and the other properties are unchecked.", "properties": {"barrier for holes": {"bar": "missed, with an error in a change of 0.63 eV, where 0.5 was allowed and predicting no change gives 1.03", "least_change_taken_as_resolved": "0.65 eV"}}, "failed": {"barrier for electrons": "an error in a change of 1.63 eV, against a bar of 0.50 and 1.60 for predicting no change"}}, "known_limit": "Against 12 measured cases on GaN and SiC, ten of this method's conduction edges were within about 0.8 eV, as often high as low. MgO's was about 3 eV too low, and that of an oxide of Al and Ti 1.5 eV too high. So a change in the barrier for electrons between insulators was no better than predicting none.", "caveats": ["By our own rule, a cell is partly crystallised if its cations' strongest Bragg peak is over half a perfect crystal's. Glassy ones have 0.15 to 0.4 of it, and some lie between.", "The hybrid's gaps of these glasses can miss those of real films by about 2 eV either way. Silica's is 9.9 eV against a measured 8.9 (Afanas'ev and Stesmans, 2000), and MgO's barriers on GaN are 2.3 eV for holes and 0.1 for electrons, against a measured 1.2 and 2.8 (Supardan and colleagues, 2019)."], "against_photoemission": "This very pair wasn't compared. In the check's HfO₂ on GaN, the barrier for holes is 0.31 eV above the median of 2 series of measurements (whose values span 1.3 eV). This design may miss by another amount.", "percent_of_stacks_with_a_gap": 100.0, "channel_gap_ev": 3.154, "values": {"electron_barrier_ev": 1.407, "hole_barrier_ev": 1.014, "insulator_gap_ev": 5.575, "density_g_cm3": 6.939, "optical_permittivity": 4.02}, "standard_errors_of_sampling": {"electron_barrier_ev": 0.086, "hole_barrier_ev": 0.125, "insulator_gap_ev": 0.135, "density_g_cm3": 0.181, "optical_permittivity": 0.114}, "partly_crystallised_but_counted_with_the_rest": {"stacks": "0 of 10", "cells_of_the_glass": "0 of 6"}, "definitions": "The barrier for holes is the channel's valence edge less the insulator's, and that for electrons is the insulator's conduction edge less the channel's. By our own rule, the glass's valence edge passes over one filled level for every 20 anions, which in oxides usually puts it 0.2 to 0.7 eV under the highest, and with nitrogen can put it further. Its conduction edge passes over up to as many empty levels that are spread over fewer than ten atoms.", "run_times": ["r²SCAN and HSE06 on the channel's crystal in our DFT code (4 atoms): 11 s on 16 vCPUs (Intel Xeon).", "melt, quench and vibrations of the glass with PET-MAD, 6 runs (104 atoms): 2,087 to 2,902 s each on 4 vCPUs (AMD EPYC).", "r²SCAN relaxation of the glass in our DFT code, 6 runs (104 atoms): 132 to 905 s each on 16 vCPUs (AMD EPYC, Intel Xeon).", "levels of the glass in our DFT code, once with HSE06 and twice with dielectric-dependent PBE0, 6 runs (104 atoms): 396 to 592 s each on 16 vCPUs (AMD EPYC, Intel Xeon).", "melt and quench of the insulator on the channel with PET-MAD, 10 runs (281 atoms): 957 to 2,094 s each on 16 vCPUs (AMD EPYC).", "r²SCAN relaxation of the stack in our DFT code, 10 runs (371 atoms): 484 to 1,614 s each on 16 vCPUs (Intel Xeon)."]}